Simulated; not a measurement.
{"formula": "CaGe", "space_group": "Cmcm", "property": "optical response and colour of a metal", "method": {"name": "r²SCAN", "program": "dft", "known_error": "In our tests on 21 metals, its reflectance near 633 nm missed the measured one by 4 percentage points in the median, but by 19 to 28 in copper, TiN and AuAl₂, and in an earlier test by 38 in VN."}, "notes": ["The spectrum is that of independent particles, without local fields or spin–orbit coupling. The free electrons' damping isn't calculated, but taken as 0.1 eV. The transitions between bands are smeared by 0.1 eV, and their lifetimes, which would smooth peaks and dips, are left out.", "A reflectance is a flat surface's at normal incidence, and the colour is that of its mirror reflection in daylight. They and ε are means over polarisations. The film is free-standing and has that mean ε, and the sunlight is AM1.5G. The sphere is far smaller than the wavelength, and a value for a range is a mean over photon energy.", "The lowest plasmon is taken as the first energy at which ε₁ rises through zero with an ε₂ under 2, or under 5 if that zero is sharp. The strongest peak of energy loss can lie far higher. Over 8 eV ε₁ often grazes zero, so the plasmon can be many eV wide, and another zero could have counted. Its energy hasn't been tested against measurement."], "structure": {"cell": {"a": 4.559, "b": 10.781, "c": 4.006}, "sites": [["Ca", "4c", 0, 0.1362, 0.25], ["Ge", "4c", 0, 0.4243, 0.25]], "relaxed_in": "r²SCAN", "starting_structure": "a calculated one from the Materials Project"}, "values": {"unscreened_plasma_energy_of_free_electrons_eV": 2.95, "least_unscreened_plasma_energy_over_polarisations_eV": 2.07, "polarisation_of_plasmon_and_onset": "along c", "lowest_plasmon_eV": 13.17, "interband_onset_eV": null, "reflectance_percent": {"450 nm": 43, "550 nm": 43, "633 nm": 35, "650 nm": 35}, "permittivity_at_633_nm": {"ε1": 13, "ε2": 6.9}, "interband_ε2": {"0.5 eV": 5.8, "0.75 eV": 7.4, "1 eV": 8.1, "1.25 eV": 4.5, "1.5 eV": 3.8, "2 eV": 6.9, "3 eV": 14, "5 eV": 6.9}, "colour_CIELAB": {"L*": 71, "a*": -7, "b*": -2, "C*": 7}, "sunlight_absorbed_by_an_opaque_piece_percent": 62, "daylight_through_a_10_nm_film_percent": 30, "width_of_hyperbolic_range_eV": 0.01, "absorption_of_a_small_sphere_in_water_um2_per_um3": {"400 to 700 nm": 9.0, "700 to 1350 nm": 6.4}, "mean_interband_ε2_from_800_to_2500_nm": 6.1}, "ground_state": {"method": "r²SCAN", "program": "dft", "energy_above_hull_meV_per_atom": 0, "magnetic_order": "none"}, "notes_on_the_results": {"notes": ["The free electrons' plasma energy is 2.95 eV (3.0 along a, 2.1 along b and 3.6 along c). The plasmon is given for light polarised along c, where the crystal conducts best. That polarisation's ε₁ first rises through zero at 0.94 eV, but with an ε₂ of 6.3 that is too damped to count as a plasmon. The lowest zero that is sharp, or has little loss, is the plasmon at 13.17 eV.", "Up to 8 eV, the mean ε₂ of the transitions between bands has local peaks of 8.6 at 0.9 eV and 19 at 2.5 eV. For light polarised along c, the ε₂ of the transitions between bands is already over 1 at 0.3 eV, the lowest energy that is looked at, so no onset is given. A clear window, in which it stays under 1 just above the plasmon, is looked for only where the plasmon lies under 5 eV.", "At 633 nm, by axis, ε is 8.9 + 3.1i along a, 12 + 8.6i along b and 19 + 8.9i along c. Depending on the polarisation, it reflects 26% along a, 37% along b and 42% along c, a contrast of 16 points.", "Between 0.5 and 5 eV, a small sphere of it in water absorbs with its most prominent peak at 1.16 eV, where its cross-section for each volume is 9.9 μm² per μm³ and ε is −1.2 + 5.8i for the polarisation that absorbs most. By 5 eV that cross-section has risen further, to 76. The sphere's plasmon needs ε₁ near −3.5 and a small ε₂.", "From 2.66 eV to 4.44 eV, ε₁ is negative for one polarisation and positive for another, and that is the widest of several such stretches. But to count as hyperbolic it has to be larger in size than ε₂ in both, and no such range is 0.05 eV wide. Within that stretch it comes nearest at 3.52 eV, where ε is 6.3 + 13i along a, 4.5 + 17i along b and −6.1 + 12i along c."]}, "run_times": {"this_property": ["r²SCAN single point with independent-particle optics (4 atoms, 576 k-points, 38 empty bands): 8.3 min on 4 vCPUs (AMD EPYC)."]}}